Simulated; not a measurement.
{"film": "borosilicate glass with four B to 15 Si", "guest": "Ir", "charge": "0", "method": "Plane-wave PAW DFT in our DFT code, at Γ, in fixed periodic cells with one added atom of the guest. Many starts were proposed by a learned potential, and r²SCAN found every structure here, with a cutoff of 330 eV, coarse grids and a held total spin. Energies are single points at those structures, with a free spin and the program's search for lower electronic states, in r²SCAN, r²SCAN+rVV10 and PBEsol at 570 eV, and in HSE06 and DD-PBE0 at 510 eV. (The cutoffs are smooth, and the program's warnings quote their upper ends, 10% higher.) Another method may prefer another site, spin or path than r²SCAN's. DD-PBE0 is PBE0 with 1/ε∞ of exact exchange, here 0.47. A full shell with a wide gap was tested for a magnetic state only in r²SCAN. There is no spin–orbit coupling, and no thermal or zero-point term. A cell's highest filled and lowest empty Kohn–Sham levels are given where they lie at the guest, shifted for its images, which can put them outside the gap.", "cells": "The film is modelled by 5 periodic cells, with no surface, which were chosen from 12 for a low energy and a wide gap. Each was built from chosen groups, with no dangling bond, by Wooten, Winer and Weaire's bond switching on our own rough springs, at a chosen 2.12 g/cm³, so its chemistry is assumed, and a deposited film has more defects. The learned potential PET-MAD-S 1.6 then relaxed each, with or without a brief anneal, and kept whichever of 40 or more local disturbances lowered it, and r²SCAN+rVV10 relaxed it to zero stress. This record uses 2 of them.", "check_against_measurements": "This film and charge haven't been checked. In the method's main check, which it missed, singly charged ions' barriers in SiO₂ and As₂Se₃ were about a quarter too low. Six looser comparisons were from 56% too low to 31% too high, and four disputed or doubtful measurements were missed by factors of 2 to 9.", "known_errors": "Cells' barriers scatter by a median 21% of their mean. A missed chain leaves a barrier too high, and a missed site too low. Searched twice as hard from another seed, 11 barriers under 2.8 eV moved by a mean of 7% (37% at worst). Higher ones are usually too high: 11 moved by a mean of 12% (39% at worst), mostly downwards. The RPA, at r²SCAN's structures, differed from 113 full shells' barriers by a mean of 4%, and VASP's r²SCAN from 14 barriers by 1%. In cells four times as large, 9 barriers at charge +1 moved by a mean of 1.4%, and 3 other saddles weren't found again. Real films have rarer and deeper traps, and other defects, than a few small cells do.", "film_alone": {"atoms_in_a_cell": {"Si": 30, "B": 8, "O": 72}, "density_g_per_cm3": 2.11, "r²SCAN_permittivity_at_Γ_as_a_median_of_three_cells": {"static": 3.62, "optical": 2.11}, "gap_at_Γ_eV": {"r²SCAN": 6.36, "r²SCAN+rVV10": 6.22, "PBEsol": 5.68, "HSE06": 7.48, "DD-PBE0": 10.54}}, "definitions": "A cell's barrier is the highest top on the lowest chain of hops found that takes the guest from its lowest site to a site at least 10 Å away, and counts from the lowest site. The search, in r²SCAN, pulled the guest from the low sites in many directions, ran elastic bands between some of them, converged the saddles that mattered, and relaxed to both sides of each. The other methods were run only at the first site and r²SCAN's one or two highest tops, so they can miss their own highest. It's that atom's own barrier, with no field and no other defect. The charge is the whole cell's, and the barrier has no correction for its images. The film's strain energy is that of its atoms as they stand, with the guest taken away, over the untouched film. Its lasting change compares the last site with the first, each emptied and relaxed. Two of the film's atoms count as bonded up to 0.33 Å over their covalent radii's sum, unless both are Si, Ge, B or P and they share two or more N, O or C neighbours. A bond is listed as broken or made only if their distance also changes by over 0.5 Å, and a metal's contacts with metals, Si or Ge aren't listed.", "this_charge's_mean_energy_over_the_stablest_at_mid-gap_eV": {"r²SCAN": 0.0, "HSE06": 0.0}, "mean_barrier_eV": {"r²SCAN": 1.89, "r²SCAN+rVV10": 1.9, "PBEsol": 1.9, "HSE06": 1.86, "DD-PBE0": 1.97}, "methods_spread_percent_of_r²SCAN's": 6, "methods_agree_on_the_cells'_order": false, "rates": {"about": "log₁₀ of the rate a second of such a move, from each method's mean barrier, with an assumed prefactor of 10¹³ a second, no field, and the film and the charge unchanged. An error of 0.2 eV is 1.5 powers of ten at 400 °C.", "100 °C": {"r²SCAN": -12.5, "r²SCAN+rVV10": -12.7, "PBEsol": -12.7, "HSE06": -12.1, "DD-PBE0": -13.6, "r²SCAN's_slowest_and_fastest_cells": [-14.4, -10.6]}, "400 °C": {"r²SCAN": -1.2, "r²SCAN+rVV10": -1.2, "PBEsol": -1.2, "HSE06": -0.9, "DD-PBE0": -1.7, "r²SCAN's_slowest_and_fastest_cells": [-2.2, -0.1]}}, "by_cell": {"cell 1": {"search": "5 paths that a learned potential proposed, 190 pulls (8 of them drawing together atoms of the film that had lost a bond) and 12 bands met 137 sites and 27 converged saddles, in 11,007 force calls, of which the last 4,162 gained little or nothing.", "barrier_eV": {"r²SCAN": 2.03, "r²SCAN+rVV10": 2.05, "PBEsol": 2.07, "HSE06": 1.93, "DD-PBE0": 1.91}, "r²SCAN": {"lowest_site": {"film's_bonds_changed": {"broken": {"Si–O": 1}}, "neighbours_Å": "O 1.87, O 2.12, Si 2.24", "guest's_Bader_charge_e": -0.15, "cell's_moment_μB": 1.0, "guest's_Hirshfeld_moment_μB": 0.79, "highest_filled_level": {"over_the_film's_valence_edge_eV": 2.47, "share_on_the_guest": 0.87}, "lowest_empty_level": {"over_the_film's_valence_edge_eV": 4.16, "share_on_the_guest": 0.73}, "film's_strain_energy_eV": 5.78, "atoms_within_3.6_Å_of_the_guest_xyz": "O 0.35 -0.06 -1.84; O -0.34 -0.48 2.04; Si -0.41 2.13 0.55; B 0.66 0.99 -2.63; Si -0.23 -2.15 2.02; O -0.83 -2.78 0.65; O -0.53 2.12 2.20; Si -0.87 0.79 3.01; O -1.86 2.68 0.06; O 0.62 3.37 0.23; O 1.33 -2.41 2.11; O -1.96 -2.39 -1.74; O -0.32 1.85 -3.06"}, "highest_top": {"distance_from_the_lowest_site_Å": 0.7, "film's_bonds_changed_since_then": {"made": {"Si–O": 1}}, "neighbours_Å": "O 1.99, B 2.23", "guest's_Bader_charge_e": 0.04, "cell's_moment_μB": 1.0, "guest's_Hirshfeld_moment_μB": 0.98, "highest_filled_level": {"over_the_film's_valence_edge_eV": 2.11, "share_on_the_guest": 0.81}, "lowest_empty_level": {"over_the_film's_valence_edge_eV": 3.44, "share_on_the_guest": 0.88}, "film's_strain_energy_eV": 1.92, "atoms_within_3.6_Å_of_the_guest_xyz": "O 0.61 1.78 -0.64; B 0.51 1.06 -1.90; Si 0.06 2.23 0.95; O -0.45 -0.90 2.49; O 0.11 1.66 2.50; O 1.74 0.71 -2.46; O -0.53 1.42 -2.75; O -1.42 2.87 0.79; O -1.75 -2.59 -1.04; Si -0.63 0.50 3.33"}, "hops": [{"top_eV": 2.03, "neighbours_at_the_top_Å": "O 1.99, B 2.23", "next_site_eV": 0.45, "neighbours_there_Å": "O 2.00, O 2.06, B 2.10", "guest_moves_Å": 1.4, "film's_largest_move_Å": 1.7, "lesser_sites_passed": 1}, {"top_eV": 1.3, "neighbours_at_the_top_Å": "O 2.05, B 2.20, B 2.25, O 2.28", "next_site_eV": 0.71, "neighbours_there_Å": "O 1.95, B 1.97, O 2.16", "guest_moves_Å": 1.6, "film's_largest_move_Å": 0.9, "lesser_sites_passed": 1}, {"top_eV": 1.66, "neighbours_at_the_top_Å": "B 1.94, O 2.10, O 2.11, O 2.31", "next_site_eV": 1.03, "neighbours_there_Å": "O 2.07, O 2.13, B 2.22, O 2.39", "guest_moves_Å": 4.5, "film's_largest_move_Å": 1.4, "lesser_sites_passed": 5}, {"top_eV": 1.67, "neighbours_at_the_top_Å": "B 2.06, O 2.08, O 2.60", "next_site_eV": 1.0, "neighbours_there_Å": "O 2.03, O 2.10, B 2.18", "guest_moves_Å": 3.4, "film's_largest_move_Å": 0.4, "lesser_sites_passed": 5}, {"top_eV": 1.52, "neighbours_at_the_top_Å": "O 2.01, B 2.24, O 2.25", "next_site_eV": 0.21, "neighbours_there_Å": "O 1.88, O 2.08, Si 2.21", "guest_moves_Å": 1.5, "film's_largest_move_Å": 1.1}, {"top_eV": 1.71, "neighbours_at_the_top_Å": "O 2.03, O 2.15, O 2.30, Si 2.35", "next_site_eV": 1.25, "neighbours_there_Å": "O 2.04, O 2.11, Si 2.35, O 2.51", "guest_moves_Å": 1.9, "film's_largest_move_Å": 1.2}], "film's_bonds_changed_at_the_end": {"made": {"Si–O": 1}}, "lasting_change_in_the_film_eV": 0.0}}, "cell 2": {"search": "9 paths that a learned potential proposed, 521 pulls (49 of them drawing together atoms of the film that had lost a bond) and 14 bands met 243 sites and 73 converged saddles, in 26,648 force calls, of which the last 3,811 gained little or nothing.", "barrier_eV": {"r²SCAN": 1.75, "r²SCAN+rVV10": 1.75, "PBEsol": 1.74, "HSE06": 1.79, "DD-PBE0": 2.04}, "r²SCAN": {"lowest_site": {"film's_bonds_changed": {"broken": {"Si–O": 1}}, "neighbours_Å": "O 1.88, O 2.14, Si 2.19, O 2.39", "guest's_Bader_charge_e": -0.12, "cell's_moment_μB": 1.0, "guest's_Hirshfeld_moment_μB": 0.81, "highest_filled_level": {"over_the_film's_valence_edge_eV": 2.67, "share_on_the_guest": 0.85}, "lowest_empty_level": {"over_the_film's_valence_edge_eV": 4.24, "share_on_the_guest": 0.75}, "film's_strain_energy_eV": 6.05, "atoms_within_3.6_Å_of_the_guest_xyz": "O -0.98 -0.60 -1.48; O 1.30 0.61 1.58; Si -0.83 2.00 0.36; O 0.69 -2.28 -0.18; B 0.64 1.53 2.44; O -0.38 -1.92 2.32; O -0.32 2.34 1.93; O -0.14 3.12 -0.61; Si -1.87 0.15 -2.58; Si 0.35 -2.94 1.29; Si 2.94 0.31 1.49; O 3.32 0.49 -0.05; O -2.44 2.36 0.32; O 2.21 -1.47 -2.26; Si 1.92 -2.65 -1.21"}, "highest_top": {"distance_from_the_lowest_site_Å": 3.4, "film's_bonds_changed_since_then": {"broken": {"Si–O": 1}, "made": {"Si–O": 1}}, "neighbours_Å": "O 1.88, Si 2.24, O 2.48", "guest's_Bader_charge_e": -0.11, "cell's_moment_μB": 1.0, "guest's_Hirshfeld_moment_μB": 0.82, "highest_filled_level": {"over_the_film's_valence_edge_eV": 2.21, "share_on_the_guest": 0.6}, "lowest_empty_level": {"over_the_film's_valence_edge_eV": 3.34, "share_on_the_guest": 0.74}, "film's_strain_energy_eV": 6.34, "atoms_within_3.6_Å_of_the_guest_xyz": "O 0.52 -1.69 0.63; Si 0.11 -0.37 -2.20; O 0.02 0.18 2.47; B 1.88 -1.48 0.70; O 0.36 2.65 0.10; O -1.35 0.35 -2.49; B -1.17 0.86 2.53; B 1.74 2.34 -0.07; O -2.28 0.31 1.95; O 2.39 -0.87 1.84; O 1.26 0.47 -3.04; Si 1.57 -0.03 2.96; O 2.71 -2.01 -0.23; O 2.24 2.22 -1.33; O 0.02 -1.81 -3.00; O 2.55 2.33 1.00"}, "hops": [{"top_eV": 1.35, "neighbours_at_the_top_Å": "O 1.98, O 2.10, Si 2.34", "next_site_eV": 0.48, "neighbours_there_Å": "O 1.87, O 2.21, Si 2.22, O 2.58", "guest_moves_Å": 1.6, "film's_largest_move_Å": 1.7}, {"top_eV": 1.64, "neighbours_at_the_top_Å": "O 1.92, Si 2.25, O 2.58", "next_site_eV": 0.91, "neighbours_there_Å": "O 1.89, Si 2.16, O 2.20", "guest_moves_Å": 2.4, "film's_largest_move_Å": 2.0, "lesser_sites_passed": 5}, {"top_eV": 1.75, "neighbours_at_the_top_Å": "O 1.88, Si 2.24, O 2.48", "next_site_eV": 0.2, "neighbours_there_Å": "O 1.90, B 2.00, O 2.15, B 2.15", "guest_moves_Å": 2.7, "film's_largest_move_Å": 1.8, "lesser_sites_passed": 3}, {"top_eV": 1.27, "neighbours_at_the_top_Å": "O 1.95, O 2.03, B 2.12, B 2.17", "next_site_eV": 0.49, "neighbours_there_Å": "O 2.01, O 2.03, B 2.15, B 2.46", "guest_moves_Å": 1.7, "film's_largest_move_Å": 1.6, "lesser_sites_passed": 1}, {"top_eV": 1.6, "neighbours_at_the_top_Å": "O 2.02, O 2.21, B 2.27, O 2.34, Si 2.41", "next_site_eV": 0.68, "neighbours_there_Å": "O 1.90, O 2.07, Si 2.20", "guest_moves_Å": 2.4, "film's_largest_move_Å": 0.9, "lesser_sites_passed": 2}, {"top_eV": 1.69, "neighbours_at_the_top_Å": "O 1.94, Si 2.20, O 2.39", "next_site_eV": 1.27, "neighbours_there_Å": "O 1.90, O 2.15, Si 2.20", "guest_moves_Å": 2.0, "film's_largest_move_Å": 1.0, "lesser_sites_passed": 1}], "film's_bonds_changed_at_the_end": {"broken": {"Si–O": 1}, "made": {"Si–O": 1}}, "lasting_change_in_the_film_eV": 0.06}}}, "run_times": ["further relaxations at one charge, in r²SCAN at the searches' cutoff, in our DFT code, 2 runs (111 atoms): 231 to 269 s each on one H100.", "a stretch of the search for hops, in r²SCAN at the searches' cutoff, in our DFT code, 5 runs (111 atoms): 969 to 3,721 s each on one H100.", "searches for saddles and their ends with a learned potential, and not DFT, 4 runs (111 atoms): 438 to 560 s each on one shared H100.", "saddles from proposed paths, in r²SCAN at the searches' cutoff, in our DFT code, 2 runs (111 atoms): 360 to 614 s each on one H100.", "bands that could complete a lower chain, in r²SCAN at the searches' cutoff, in our DFT code, 2 runs (111 atoms): 127 to 149 s each on one H100.", "single points in r²SCAN, with the search for lower states, in our DFT code, 7 runs (110 to 111 atoms): 106 to 717 s each on 8 vCPUs (AMD EPYC 9755).", "single points in r²SCAN, then r²SCAN+rVV10, then PBEsol, with the search for lower states, in our DFT code, 5 runs (111 atoms): 192 to 255 s each on 8 vCPUs (AMD EPYC 9755).", "single points in HSE06, then DD-PBE0, with the search for lower states, in our DFT code, 5 runs (111 atoms): 32 to 40 s each on one H100.", "relaxations of the film with the guest taken out, in r²SCAN at the searches' cutoff, in our DFT code, 2 runs (110 atoms): 368 to 373 s each on 4 vCPUs (AMD EPYC 9755)."]}